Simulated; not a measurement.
{"fragment": "CH2C", "formula": "C2H2", "face": "NiSi₂(111)", "about": "Part of a network of reactions for the thermal atomic layer deposition of NiSi2 on itself. The slab was cut from the crystal at rev-vdW-DF2's lattice (a = 5.437 Å), and is 10.9 Å thick, with its lowest 50% of atoms held and Si outermost. In rev-vdW-DF2 it had the lowest surface energy of 18 endings of 9 low-index faces that aren't polar, each in its smallest cell, at chemical potentials midway between those of the film's equilibria with its two neighbouring solids. In rev-vdW-DF2's tests of this slab with Cl, CO and an adatom, a finer k-mesh than the energies' moved an energy of adsorption by up to 0.02 eV (2.5%), a wider cell (where the site was the same) by 0.009 eV (1.1%), and more held layers by 0.01 eV (1.2%), where the percentages are of those energies' mean size.", "method": "Plane-wave PAW DFT. rev-vdW-DF2 made the structures and vibrations, from starts that learned potentials proposed, and r²SCAN+rVV10, optB88-vdW and RPBE are single points on those structures. optB88-vdW is close kin to rev-vdW-DF2, so their agreement shows little, and RPBE has no dispersion, so it binds large fragments too weakly. A star marks what is adsorbed. Each fragment is alone in its cell on a clean face, where a film that grows is crowded and rough. Energies are electronic, with no zero-point energy unless they say so. The slab is Ni36Si72, with its lowest 54 atoms held, in a cell of 1.15 nm² by 27.5 Å, with a dipole correction. Its k-mesh is 2×2 shifted for structures and 3×3 shifted for energies, which are extrapolated from a Gaussian smearing of 0.2 eV. Each energy had a search for lower electronic states. rev-vdW-DF2's also tested for a magnet, and the other methods have spin only where it found one. Free molecules and solids were relaxed in rev-vdW-DF2 too, in cells and meshes of their own, and each method has one cutoff for them and the slab. Atoms count as bonded within 1.22 times the sum of their covalent radii plus 0.1 Å, and hollows of different stacking aren't told apart. Wavenumbers are with the slab held still, so by the reduced mass the stretch of a bond to one of its atoms is too low, by up to about half where that atom is much the lighter.", "search": "The learned potential PET-MAD relaxed 40 starts, which were made by docking it at random sites. It then tried 16 changes to the lowest. Another learned potential relaxed 96 more starts. DFT relaxed 2 of the proposed structures.", "known_errors": ["Against 9 binding energies of H, O and small molecules on Ru, Rh and Ir, derived from measurements, the mean absolute error was 0.33 eV (29% of the mean size) in rev-vdW-DF2, 0.49 (43%) in r²SCAN+rVV10, 0.33 (29%) in optB88-vdW and 0.29 (25%) in RPBE. In rev-vdW-DF2, all of them were too strong. RPBE's error is mostly that of NH₃ and two alkanes, which it binds too weakly or not at all. In rev-vdW-DF2, 7 differences between them of over 0.2 eV (0.61 on average) were 25% off, and 100% had the right sign. So rev-vdW-DF2 missed our pass mark (0.2 eV and 25%, with differences under 50% off and 85% right in sign). Trends between faces are barely tested. No measured case had a halogen, a precursor or a large ligand, or was on Mo or a compound.", "A random 75 early fragments were searched again, about three times as hard and from another seed. In rev-vdW-DF2 that found a state over 0.1 eV lower (3% of a mean formation energy) in 6 of them, by at most 0.8 eV. The larger ones among them had had about 50 to 65 starts on PET-MAD, where later ones have 112."], "formation_energy_eV": {"reaction": "2 CH4(g) → CH2C* + 3 H2(g)", "rev-vdW-DF2": 2.79, "r²SCAN+rVV10": 3.12, "optB88-vdW": 2.74, "RPBE": 3.37, "range": "0.63 eV, 21% of their mean size (0.38 eV without RPBE)", "signs": "agree"}, "in_rev-vdW-DF2": {"bonded": "C to 1 Ni and 2 Si; C to 1 Si", "bonds_to_the_slab_Å": {"C1–Si(s)": [1.95, 1.95], "C1–Ni(s)": [2.03], "C2–Si(s)": [1.98]}, "own_bonds_Å": {"C1–C2": 1.51, "C2–H3": 1.1, "C2–H4": 1.1}, "bader_charge_e": -1.83, "bader_charges_e": {"C1": -1.36, "C2": -0.54, "H3": 0.03, "H4": 0.03}, "work_function_eV": {"clean": 4.74, "with_it": 4.61}, "d_band_centre_of_the_bonded_atoms_when_clean_eV": -2.67, "largest_move_of_a_slab_atom_Å": 0.38, "poses_and_their_eV_above_it_on_the_structures_mesh": [["C to 1 Ni and 2 Si; C to 1 Si", 0.0], ["C to 1 Ni and 1 Si", 0.36]], "structure_Å": "C1 0.00 0.00 0.89; C2 1.17 -0.67 1.59; H3 0.89 -1.54 2.20; H4 1.78 0.01 2.20; Ni(s) 0.32 -0.19 -1.10; Si(s) -1.47 -1.05 0.18; Si(s) 0.18 1.80 0.18; Si(s) 2.17 -1.25 -0.01"}, "run_times": ["a search for a fragment's poses with the learned potential PET-MAD (112 atoms): 319 s on 16 vCPUs (AMD EPYC).", "relaxations with a learned potential, and not DFT (112 atoms): 16 s on one shared H100.", "rev-vdW-DF2 relaxation of a slab, 3 runs (108 to 112 atoms): 33 to 140 s each on 16 vCPUs (AMD EPYC).", "rev-vdW-DF2 single point on a slab, with a search for lower electronic states, 3 runs (108 to 112 atoms): 26 to 404 s each on 16 vCPUs (AMD EPYC).", "r²SCAN+rVV10 single point on a slab, with a search for lower electronic states, 2 runs (108 to 112 atoms): 128 to 224 s each on 16 vCPUs (AMD EPYC).", "optB88-vdW single point on a slab, with a search for lower electronic states, 2 runs (108 to 112 atoms): 47 to 89 s each on 16 vCPUs (AMD EPYC).", "RPBE single point on a slab, with a search for lower electronic states, 2 runs (108 to 112 atoms): 45 to 66 s each on 16 vCPUs (AMD EPYC).", "rev-vdW-DF2 force constants of an adsorbate by finite differences in the DFT code (112 atoms): 436 s on 16 vCPUs (Intel Xeon)."]}